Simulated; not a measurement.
{"formula": "LiLa4CoO8", "space_group": "Cmmm", "property": "refractive index and optical absorption", "method": {"name": "r²SCAN+U by independent particles, moved to HSE06's gap, without excitons, local fields, phonons or spin–orbit coupling", "program": "dft", "known_error": "We have no test on magnets, and in our tests on 54 other crystals with direct gaps over 1.2 eV, it missed the refractive index measured below the gap by 3% on average."}, "notes": ["In a magnet one shift for all transitions is crude, and those within an ion's own shell, which colour many such crystals, are missing. r²SCAN+U misplaces the f levels of La, so the transitions from or to them are unreliable.", "The onsets share the error of HSE06's gap. In our tests on 44 magnetic insulators of 3d metals, HSE06 missed the measured gap, mostly an edge of absorption, by 0.7 eV on average, and was usually too wide.", "The remaining notes are on the crystal's structure and ground state.", "In our tests on oxides, the gap in r²SCAN with a U missed measured ones by 0.5 eV on average, and was about as often too wide as too narrow.", "r²SCAN+U can choose the wrong magnetic order, or give one to a crystal that really has none."], "caution": "Some of these results are doubtful; see the notes after them.", "values": {"refractive_index_at_long_wavelengths": 2.15, "electronic_permittivity": 4.61, "refractive_index_at_589_nm": 2.2, "refractive_index_at_589_nm_by_polarisation": {"along a": 2.22, "along b": 2.18, "along c": 2.22}, "birefringence_at_long_wavelengths": 0.025, "birefringence_at_589_nm": 0.041, "abbe_number": 27, "onset_of_direct_absorption_at_1_per_μm_eV": 3.57, "onset_above_band_gap_eV": 0.16, "onset_of_direct_absorption_at_10_per_μm_eV": 4.15, "direct_absorption_at_589_nm_per_μm": 0, "efficiency_of_an_ideal_solar_cell_0.5_μm_thick_by_direct_absorption_percent": 0.9}, "structure": {"cell": {"a": 5.301, "b": 12.978, "c": 5.304}, "sites": [["Li", "2a", 0, 0, 0], ["La", "4i", 0, 0.3619, 0], ["La", "4j", 0, 0.1373, 0.5], ["Co", "2c", 0.5, 0, 0.5], ["O", "4i", 0, 0.1804, 0], ["O", "4j", 0, 0.3212, 0.5], ["O", "8o", 0.2546, 0, 0.2556]], "relaxed_in": "r²SCAN+U (U = 2.3 eV on Co)", "starting_structure": "a calculated one from the Materials Project"}, "ground_state": {"method": "r²SCAN+U", "program": "dft", "energy_above_hull_meV_per_atom": 0, "magnetic_order": "antiferromagnetic"}, "notes_on_the_results": {"notes": ["Every transition is moved up by 1.14 eV, which makes the least direct gap 3.51 eV, as in HSE06. The band gap in HSE06 is 3.40 eV, and without phonons nothing is absorbed between the two.", "The transition across r²SCAN+U's least direct gap is forbidden or nearly so: its Kane energy 2|p|²/m is under 0.01 eV. No transition at that point up to 3.0 eV higher has a mean Kane energy of 1 eV.", "Some polarisation reaches 1 per μm at 3.54 eV, and at 3.68 eV all of them do, a spread of 0.14 eV. By axis, it is first reached at 3.56 eV along a, 3.57 eV along b and 3.57 eV along c. In between, the strongest absorption falls back to 1.5 per μm, at 3.66 eV.", "Up to 11 eV, the mean ε₂, smoothed, has peaks of 0.28 at 3.7 eV, 1.7 at 4.4 eV, 5.1 at 7.5 eV and 8.1 at 9.7 eV.", "The order of its spins splits polarisations that the given structure makes alike, so the spread of the onsets is unsure, and the birefringence may owe something to that order."]}, "run_times": {"this_property": ["HSE06 single point with band energies (28 atoms, 18 k-points, bands at 7 k-points, spin-polarised): 57 s on 16 vCPUs (AMD EPYC).", "r²SCAN+U single point with independent-particle optics, 2 runs (28 atoms, 120 k-points, spin-polarised): 97 s (1 k-point for the optics, 146 empty bands) and 51 min (186 empty bands) on 16 vCPUs (AMD EPYC).", "Together these used 14 vCPU-hours."]}}